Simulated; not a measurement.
{"formula": "NaBrO3", "space_group": "P2_13", "property": "the elastic constants, and the bulk, shear and Young's moduli", "method": {"name": "small strains, starting from the crystal as relaxed in r²SCAN", "program": "our DFT code", "run_in": "r²SCAN", "as_run": ["Our DFT code strained the relaxed crystal, in r²SCAN."], "in_general": "The cell is strained slightly along each independent direction, its atoms are relaxed, and the elastic constants are read from the stresses, in the ground state's own method and magnetic order. The moduli are Hill's means for a dense polycrystal at 0 K. They say how a perfect crystal gives at first, and nothing of when it yields or breaks. Our DFT code, VASP or ABINIT gives the forces and stresses, and our own scripts fit the constants to them. Outside our DFT code they also relax the atoms, and they correct VASP's stress for its cutoff."}, "notes": ["Our DFT code strained the relaxed crystal, in r²SCAN."], "structure": {"cell": {"a": 6.671}, "sites": [["Na", "4a", 0.0773, 0.0773, 0.0773], ["Br", "4a", 0.4038, 0.4038, 0.4038], ["O", "12b", 0.0056, 0.2147, 0.4017]], "relaxed_in": "r²SCAN", "starting_structure": "a measured one from the Crystallography Open Database"}, "values": {"bulk_modulus_in_GPa": 33, "shear_modulus_in_GPa": 19, "Young's_modulus_in_GPa": 47}, "notes_on_the_results": {"notes": ["Elastic constants in GPa (atoms relaxed under strains of about 1%): C₁₁ = 62.5, C₁₂ = 17.7, C₄₄ = 16.7.", "A polycrystal, by Hill's mean: bulk modulus 32.6 GPa, shear modulus 18.8 GPa, Young's modulus 47.3 GPa, Poisson's ratio 0.26."]}, "run_times": {"this_calculation": ["Our DFT code, r²SCAN relaxation in a fixed cell for the elastic constants, 2 runs (20 atoms, 54 k-points, 7 steps): 29 to 36 s each on 16 vCPUs (AMD EPYC).", "Our DFT code, r²SCAN relaxation in a fixed cell for the elastic constants (20 atoms, 54 k-points, 2 steps): 13 s on 4 vCPUs (AMD EPYC).", "Together these used 18 vCPU-minutes."]}}